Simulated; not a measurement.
{"formula": "YCuSnSeS2", "space_group": "Cmcm", "property": "Seebeck coefficient against doping and temperature", "of": {"carriers": "holes"}, "method": {"name": "Boltzmann equation at a constant relaxation time, on HSE06's bands with spin–orbit coupling, as our own script fitted them to its levels and r²SCAN's", "program": "The DFT code and BoltzTraP2 26.3.1", "known_error": "In our only tests with gaps over 1 eV in r²SCAN, on three oxides and TiCoSb, whose gaps reach 2.2 eV, it fell short of all 14 measured coefficients, typically by a third."}, "notes": ["BoltzTraP2 interpolated the bands from 359 k-points that symmetry leaves distinct, and misses further points near the edges by about 2 meV.", "Each mass is that of one parabolic band with as many holes and the same conductivity or Seebeck coefficient.", "The values without an axis are for grains of all orientations side by side.", "While one sign of carrier conducts, the coefficient depends on how the relaxation time changes with energy, and not on its length. The second set of values has scattering in proportion to the density of states, which in doped crystals missed measurements by more, nearly always falling short, and sometimes had the wrong sign.", "The highest power factor is sought among the dopings of 10¹⁷ to 10²¹ per cm³ that give the coefficient the carriers' own sign, and leave the Fermi level within 0.5 eV of the gap.", "Doping only moves the Fermi level in the static crystal's bands, which is crude at 10²¹ per cm³. Phonon drag and polarons are left out, and whether the crystal can be so doped or so heated isn't calculated.", "The remaining notes are on the crystal's structure and ground state.", "r²SCAN puts Cu's and Ag's filled d levels too high, so such a compound's gap is typically 0.6 to 1.1 eV too narrow, and can close."], "caution": "Some of these results are doubtful; see the notes after them.", "values": {"net_doping_per_cm3": [1e+18, 1e+19, 1e+20, 1e+21], "seebeck_coefficient_microvolt_per_K": {"300 K": [638, 440, 243, 69], "600 K": [703, 505, 307, 116], "900 K": [738, 540, 342, 146]}, "seebeck_coefficient_with_scattering_by_density_of_states_microvolt_per_K": {"300 K": [618, 420, 231, 60], "600 K": [692, 493, 296, 104], "900 K": [724, 526, 328, 130]}, "seebeck_coefficient_by_axis_microvolt_per_K": {"a": {"300 K": [635, 437, 241, 71], "600 K": [706, 508, 311, 122], "900 K": [745, 547, 349, 155]}, "b": {"300 K": [636, 438, 241, 62], "600 K": [694, 496, 297, 102], "900 K": [723, 525, 326, 126]}, "c": {"300 K": [656, 457, 259, 74], "600 K": [713, 515, 316, 117], "900 K": [743, 545, 346, 146]}}, "conductivity_over_relaxation_time_1e18_per_ohm_m_s": {"300 K": [0.025, 0.25, 2.4, 22], "600 K": [0.023, 0.23, 2.3, 21], "900 K": [0.021, 0.21, 2.1, 20]}, "conductivity_over_relaxation_time_by_axis_1e18_per_ohm_m_s": {"a": {"300 K": [0.042, 0.42, 4.1, 38], "600 K": [0.039, 0.39, 3.8, 37], "900 K": [0.037, 0.37, 3.7, 36]}, "b": {"300 K": [0.024, 0.24, 2.4, 20], "600 K": [0.021, 0.21, 2.1, 19], "900 K": [0.019, 0.19, 1.9, 17]}, "c": {"300 K": [0.0083, 0.083, 0.84, 8.9], "600 K": [0.0085, 0.085, 0.85, 8.5], "900 K": [0.0083, 0.083, 0.83, 8.0]}}, "undoped_seebeck_coefficient_microvolt_per_K": {"900 K": -335}, "undoped_seebeck_coefficient_with_scattering_by_density_of_states_microvolt_per_K": {"900 K": -633}, "undoped_seebeck_coefficient_by_axis_microvolt_per_K": {"a": {"900 K": -231}, "b": {"900 K": -486}, "c": {"900 K": -327}}, "undoped_conductivity_over_relaxation_time_1e18_per_ohm_m_s": {"900 K": 0.00051}, "undoped_conductivity_over_relaxation_time_by_axis_1e18_per_ohm_m_s": {"a": {"900 K": 0.00078}, "b": {"900 K": 0.00055}, "c": {"900 K": 0.0002}}, "undoped_carriers_of_each_sign_per_cm3": {"900 K": 8100000000000000.0}, "fermi_level_below_the_valence_band_top_eV": {"300 K": [-0.13, -0.07, -0.01, 0.11], "600 K": [-0.31, -0.19, -0.07, 0.1], "900 K": [-0.51, -0.33, -0.15, 0.08]}, "conductivity_mass_in_electron_masses": {"300 K": [1.1, 1.1, 1.2, 1.3], "600 K": [1.2, 1.2, 1.2, 1.3], "900 K": [1.3, 1.3, 1.3, 1.4]}, "seebeck_mass_in_electron_masses": {"300 K": [3.1, 3.1, 3.0, 2.4], "600 K": [2.5, 2.5, 2.5, 2.1], "900 K": [2.2, 2.2, 2.2, 2.0]}, "highest_power_factor_over_relaxation_time_1e10_W_per_m_K2_s": {"300 K": 17, "600 K": 32, "900 K": 45}, "doping_at_that_power_factor_per_cm3": {"300 K": 3e+20, "600 K": 5e+20, "900 K": 7e+20}, "seebeck_coefficient_at_that_power_factor_microvolt_per_K": {"300 K": 168, "600 K": 171, "900 K": 175}, "gap_of_these_bands_eV": 1.69}, "structure": {"cell": {"a": 3.921, "b": 13.015, "c": 10.552}, "sites": [["Y", "4a", 0, 0, 0], ["Cu", "4c", 0, 0.469, 0.25], ["Sn", "4c", 0, 0.7706, 0.25], ["Se", "4c", 0, 0.0882, 0.25], ["S", "8f", 0, 0.3652, 0.0737]], "relaxed_in": "r²SCAN", "starting_structure": "a calculated one from the Open Quantum Materials Database"}, "ground_state": {"method": "r²SCAN", "program": "dft", "energy_above_hull_meV_per_atom": 81, "magnetic_order": "none"}, "notes_on_the_results": {"notes": ["The bands are r²SCAN's, corrected by a fit to HSE06's own levels at 51 k-points. Near the edges the fit misses a point that is left out of it by about 10 meV, on average.", "The bands have a gap of 1.69 eV, against a gap of 1.21 eV in r²SCAN with spin–orbit coupling.", "Within 0.3 eV of their top, the valence bands have maxima at Γ (one valley), at the zone-boundary point k = (0, 0, 0.5) (one valley, 0.05 eV lower), at the zone-boundary point k = (0, 1, 0) (one valley, 0.14 eV lower), at a point near k = (0, 0.65, 0) (2 valleys, 0.20 eV lower) and further off at other points. Here k is in the reciprocal axes of the conventional cell. Near the valence band's top the fit misses one of HSE06's own levels by 93 meV, so a valley there may be only the fit's, and the holes' masses and coefficients may be well off. Valleys with a barrier of under 15 meV between them count as one.", "The undoped values hang on the gap, and the coefficient above all on the assumption that electrons and holes have the same relaxation time. At 900 K they hold only for a perfect crystal, since a real one's defects can outnumber so few carriers. At 900 K the coefficient can be tens of μV/K off, since the sums count no state over 18 kT from the Fermi level. At 300 and 600 K the gap is too wide for the sums to give them."]}, "run_times": {"this_property": ["r²SCAN+SOC single point with band energies, 8 runs (12 atoms, 48 k-points): from 10 s (bands at 40 k-points) to 45 s (bands at 60 k-points) on 16 vCPUs, summing to 3.2 min.", "Gaussian-process model of a hybrid's correction to the bands, 4 runs: 1 to 2 s each on 4 vCPUs (AMD EPYC), summing to 7 s.", "HSE06+SOC single point with band energies, 4 runs (12 atoms, 20 k-points, light settings): from 90 s (bands at 9 k-points) to 3.5 min (bands at 12 k-points) on 16 vCPUs (Intel Xeon), summing to 9.8 min.", "BoltzTraP2, band interpolation and Boltzmann transport (12 atoms, 10 bands, 359 irreducible k-points): 6 s on 4 vCPUs (AMD EPYC).", "BoltzTraP2, band interpolation and search for valleys (12 atoms, 10 bands, 359 irreducible k-points): 3 s on 4 vCPUs (AMD EPYC).", "Together these used 3.5 vCPU-hours."]}}